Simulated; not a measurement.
{"material": "rutile TiO₂ with 1 Sc for Ti and 1 Cl for O in 16 formula units, in the lowest arrangement found, stress-free", "wanted": "its permittivity, soft modes and gap, as a capacitor's dielectric", "series": ["rutile TiO₂ with 1 M for Ti and 1 Cl for O in 16 formula units, in the lowest arrangement found, stress-free: M changes", "rutile TiO₂ with 1 Sc for Ti in 16 formula units, made neutral, in the lowest arrangement found, stress-free: what makes it neutral changes", "rutile TiO₂ with n times 1 Sc for Ti and 1 Cl for O, in the lowest arrangement found, stress-free: the share changes"], "method": "Plane-wave PAW DFT in VASP 6.6.1 (a patched build, r10), at 0 K and without spin, in a neutral periodic cell, Ti₁₅ScO₃₁Cl. It has a cutoff of 600 eV, mostly the GW potentials, a correction for Pulay stress, and 8 k-points, moved a quarter of a step off Γ. The learned potential PET-MAD relaxed all 8 distinct arrangements of the added and missing atoms. It then searched for distortions from 178 shaken starts, and PBEsol relaxed its lowest 6 minima and went on from the lowest. The arrangements had two searches, of which the second and longer favoured symmetric ones, and replaced the first only if PBEsol put it 3 meV per formula unit lower. Each functional relaxed the atoms and the lattice itself, and went on downhill wherever a vibration at Γ was unstable, alone or with a strain, whose stiffness was taken from the learned potential. So only distortions with this cell's period were tried. Force constants are by central differences: along all 141 directions in PBEsol, and along the soft and polar ones (16 in r²SCAN+rVV10 and 17 in the LDA) in the others, with PBEsol's between the rest. Optical permittivities and Born charges are by perturbation theory, which VASP doesn't have for meta-GGAs. So each permittivity that is labelled r²SCAN+rVV10 has that functional's structure and forces, but PBEsol's optical part and Born charges on that structure. For fields of 1 MV/cm, the atoms are relaxed at fixed strain under the field's forces on their zero-field Born charges, with the symmetry that the field leaves. Gaps are on a finer mesh through Γ. A hybrid's is for the r²SCAN+rVV10 structure, as PBEsol's gap there plus the hybrid's change from it on a coarse mesh. The dielectric-dependent hybrid is PBE0 with its share of exact exchange set to 1 over PBEsol's mean optical permittivity there.", "definitions": "Permittivities are relative and at fixed strain, for one domain with classical ions at 0 K, and have no part from moving walls, hopping defects or carriers. a, b and c are the conventional axes of the ideal rutile structure, as this cell deforms them. Where it shears them, values along a, b and c are along the three perpendicular directions that lie nearest to them. A mean is a third of the trace. A numerical range is for every force constant being 0.1 eV/Å² stiffer or softer, and a permittivity is given as over a value where a direction that carries a dipole is too flat to resolve. The permittivity between two fields is the change in electric displacement over the change in field, each applied to the relaxed cell. An axis's soft mode is the lowest transverse vibration that gives at least a tenth of the ions' permittivity along it, or else the one that gives most. Where several give about a tenth, a slight change in the forces can change which that is. A negative frequency is an imaginary one. A polar distortion is one that allows a polarisation which the ions on their ideal sites wouldn't, and may be only a dopant's off-centring. Shifts are from the nearest ideal sites, less the anions' mean shift. Their polarisation has no part from the electrons, and includes that of the atoms that move around a dopant or vacancy, which isn't ferroelectricity. Space groups hold within 0.012 Å, and coordinations are Hoppe's effective ones. A cell's framework is the bonds of the cations on Ti's sites, up to 1.3 times each one's mean length. The cell counts as its phase while it keeps most of the ideal framework's bonds, gains few others, and keeps roughly its shape, so it may be tilted, distorted, or rebuilt around a dopant.", "known_errors": ["Against measurements, where the first method is judged by marks that were set beforehand. In these checks alone, a cell with any polar distortion counts as having a 1/ε of 0, since none of the measured crystals is ferroelectric.", "1/ε of rutile, anatase, SnO₂ and GeO₂ at room temperature, in r²SCAN+rVV10, PBEsol and the LDA: 7 values are off by a mean 27%, 31% and 21%, or with signs −23%, −31% and −19% (mark 20%). That misses.", "1/ε of rutile, titanates and BaZrO₃ under 50 K, in r²SCAN+rVV10, PBEsol and the LDA: 6 values are off by a mean 32%, 49% and 31%, or with signs −27%, −49% and −2.7% (mark 20%). That misses.", "1/ε between undoped oxides or their axes, in r²SCAN+rVV10, PBEsol and the LDA: 20 changes are off by 23%, 24% and 26% of their mean size (mark 50%); the sign is right in 20, 20 and 20 of 20 (mark 80%). That passes. Scored again afterwards, with each polar cell's own permittivity: 20 changes are off by 24%, 26% and 26% of their mean size; the sign is right in 20, 19 and 20 of 20.", "1/ε with doping or alloying, in rutile, perovskites and MgO, where Al in rutile has only a sign, in r²SCAN+rVV10, PBEsol and the LDA: 7 changes are off by 132%, 122% and 136% of their mean size (mark 50%); the sign is right in 8, 5 and 7 of 10 (mark 80%). That misses. Scored again afterwards, with each polar cell's own permittivity: 7 changes are off by 62%, 72% and 63% of their mean size; the sign is right in 8, 6 and 7 of 10.", "SrTiO₃'s permittivity between ±1 MV/cm at room temperature, from a fit that is probably extrapolated, and which of two directions in rutile a field lowers more, in r²SCAN+rVV10, PBEsol and the LDA: 1 value is off by 39%, 54% and 17%, or with signs 39%, 54% and 17% (mark 30%); the sign is right in 1, 1 and 1 of 1 (mark 100%). That misses.", "Undoped oxides' soft modes at room temperature, in r²SCAN+rVV10, PBEsol and the LDA: 11 values are off by a mean 17%, 27% and 15%, or with signs −14%, −27% and −9% (mark 15%). That misses.", "Undoped oxides' lattice constants at room temperature, in r²SCAN+rVV10, PBEsol and the LDA: 12 values are off by a mean 0.2%, 0.3% and 1.2%, or with signs −0.2%, −0.3% and −1.2% (mark 0.5%). That passes.", "Undoped oxides' optical permittivity, which for the first method is PBEsol's on its structure, in r²SCAN+rVV10, PBEsol and the LDA: 7 values are off by a mean 15%, 16% and 15%, or with signs 15%, 16% and 15% (mark 10%). That misses.", "Undoped oxides' gaps, mostly optical ones, in HSE06, the dielectric-dependent hybrid, r²SCAN+rVV10, PBEsol and the LDA: 18 values are off by a mean 8%, 6%, 29%, 42% and 40%, or with signs −2.6%, 3.0%, −29%, −42% and −40% (mark 10%); 11 changes are off by 38%, 20%, 38%, 48% and 43% of their mean size (mark 50%); the sign is right in 10, 11, 10, 9 and 10 of 11 (mark 80%). That passes.", "Undoped rutile TiO₂ is much too soft here. Its permittivity in r²SCAN+rVV10 is about 270 along a and 440 along c, against a measured 90 and 167 at room temperature, and 115 and 251 at 4 K (Samara and Peercy). So it probably turns polar too readily with strain or dopants. In PBEsol even the stress-free crystal distorts, by its vibration at (½, ½, ¼), which the real one doesn't.", "A ferroelectric cell's permittivity is that of one frozen domain. So a dopant or strain that makes it more polar can lower it here, and yet raise it at room temperature, by bringing the Curie point nearer. No such permittivity has a check against measurements.", "A finer k-mesh moved a soft mode's force constant by up to 0.1 eV/Å² in rutile, anatase and SrTiO₃, which is about 3% of a permittivity of 100, and 30% of one of 1,000. Equivalent axes can differ by as much. Four cases were repeated whole on finer meshes, which moved their gaps by under 1%.", "In the first 63 repeats in Quantum ESPRESSO, with other potentials, PBEsol's 1/ε differed by a median 3%. Soft crystals differed more: KTaO₃'s permittivity was about 330 here and 2,500 there, and BaO's 109 and 75.", "A doped cell is one arrangement, and not an average over them. So the arrangement, and the cell's shape, can decide the sign of a change, and of a trend with the share.", "The learned potential slightly favours polar forms. Of the first 135 cells that were searched again from another seed, two ended lower, by 1 and 4 meV per formula unit. "], "doubts": ["Some of these results are doubtful; see the notes after them."], "static_permittivity_along_a_b_c": {"r²SCAN+rVV10": [106, 106, 144], "PBEsol": [143, 143, 165], "LDA": [101, 101, 166]}, "mean_static_permittivity": {"r²SCAN+rVV10": 119, "PBEsol": 150, "LDA": 123}, "principal_static_permittivities": {"r²SCAN+rVV10": [33.1, 145, 180], "PBEsol": [33.4, 166, 252], "LDA": [38.1, 165, 166]}, "optical_permittivity_along_a_b_c": {"PBEsol on the r²SCAN+rVV10 structure": [6.67, 6.67, 8.02], "PBEsol": [6.59, 6.59, 7.99], "LDA": [6.84, 6.84, 8.17]}, "along c (the most polarisable axis in PBEsol)": {"static_permittivity's_numerical_range": {"r²SCAN+rVV10": [137, 153], "PBEsol": [156, 177], "LDA": [156, 178]}, "permittivity_between_fields_of_±1_MV_per_cm": {"r²SCAN+rVV10": 138, "PBEsol": 156, "LDA": 157}, "polarisation_gained_in_each_field_uC_per_cm2": {"r²SCAN+rVV10": [12.31, 11.96], "PBEsol": [13.88, 13.59], "LDA": [14.14, 13.52]}, "energy_stored_in_each_field_J_per_cm3": {"r²SCAN+rVV10": [5.99, 5.81], "PBEsol": [6.78, 6.63], "LDA": [6.99, 6.6]}}, "soft_mode_along_a_b_c_per_cm": {"r²SCAN+rVV10": [83, 83, 79], "PBEsol": [63, 63, 75], "LDA": [77, 77, 74]}, "its_share_of_the_ions'_permittivity": {"r²SCAN+rVV10": [0.2, 0.2, 0.31], "PBEsol": [0.26, 0.26, 0.32], "LDA": [0.14, 0.14, 0.41]}, "the_cell's_lowest_and_highest_optical_vibration_per_cm": {"PBEsol": [63, 817]}, "gap_eV": {"r²SCAN+rVV10": 2.32, "PBEsol": 1.98, "LDA": 1.88, "HSE06": 3.5, "dielectric-dependent hybrid": 3.22}, "dielectric-dependent_hybrid's_share_of_exact_exchange": 0.14, "space_group": {"r²SCAN+rVV10": "Cm, whose arrangement is itself polar", "PBEsol": "Cm, whose arrangement is itself polar", "LDA": "Cm, whose arrangement is itself polar"}, "a_b_c_A": {"r²SCAN+rVV10": [4.648, 4.648, 2.983], "PBEsol": [4.658, 4.658, 2.971], "LDA": [4.604, 4.604, 2.952]}, "angles_deg": {"r²SCAN+rVV10": [90.1, 90.1, 87.7], "PBEsol": [90.1, 90.1, 87.6], "LDA": [90.1, 90.1, 88.0]}, "volume_per_formula_unit_A3": {"r²SCAN+rVV10": 32.2, "PBEsol": 32.2, "LDA": 31.26}, "mean_polar_shift_of_Ti_along_a_b_c_A": {"r²SCAN+rVV10": [0.069, 0.069, -0.009], "PBEsol": [0.074, 0.074, -0.01], "LDA": [0.06, 0.06, -0.008]}, "polarisation_of_the_ions'_shifts_by_formal_charges_uC_per_cm2": {"r²SCAN+rVV10": 19.0, "PBEsol": 20.3, "LDA": 17.0}, "what_explains_them_in_r²SCAN+rVV10": {"by_element": {"Ti": {"mean_bond_A": 1.942, "shortest_bond_A": 1.782, "coordination": 5.5, "largest_shift_A": 0.42, "mean_PBEsol_born_charge_along_a_b_c_e": [5.72, 5.72, 7.14]}, "Sc": {"mean_bond_A": 2.085, "shortest_bond_A": 2.056, "coordination": 5.9, "largest_shift_A": 0.11, "mean_PBEsol_born_charge_along_a_b_c_e": [4.23, 4.23, 5.35]}, "O": {"largest_shift_A": 0.18, "mean_PBEsol_born_charge_along_a_b_c_e": [-2.86, -2.86, -3.58]}, "Cl": {"largest_shift_A": 0.08, "mean_PBEsol_born_charge_along_a_b_c_e": [-1.29, -1.29, -1.56]}}, "framework's_bonds": {"ideal": 96, "lost": 0, "new": 0}, "valence_edge": {"over_the_mean_potential_at_the_oxygen_cores_eV": 122.79, "elements'_shares": {"O": 0.94}}, "conduction_edge": {"over_the_mean_potential_at_the_oxygen_cores_eV": 125.11, "elements'_shares": {"Ti": 0.95, "O": 0.05}}}, "changes": {"from": "rutile TiO₂, stress-free", "1000 over the mean static permittivity": {"r²SCAN+rVV10": 5.3, "PBEsol": 4.6, "LDA": 4.0, "methods_agree_on_the_sign": "yes"}, "the permittivity between fields of ±1 MV/cm along the most polarisable axis": {"r²SCAN+rVV10": -166.0, "PBEsol": -259.0, "LDA": -115.0, "methods_agree_on_the_sign": "yes"}, "the gap, in eV": {"r²SCAN+rVV10": 0.11, "PBEsol": 0.11, "LDA": 0.04, "HSE06": 0.1, "dielectric-dependent hybrid": 0.22, "methods_agree_on_the_sign": "yes"}}, "r²SCAN+rVV10_structure": {"cell_A": [[4.735, 4.735, 5.957], [4.747, 4.747, -5.975], [-4.547, 4.559, -5.966]], "fractional_positions": {"Ti": "0.1117 0.3614 0.0000; 0.3851 0.1619 0.0000; 0.1304 0.8847 0.4972; 0.0140 0.5138 0.5001; 0.3792 0.6338 0.4949; 0.2640 0.2619 0.5020; 0.6331 0.3820 0.5028; 0.5139 0.0139 0.4999; 0.8843 0.1287 0.5051; 0.2188 0.7145 0.0000; 0.6550 0.8878 0.0000; 0.5048 0.5109 0.0000; 0.8600 0.6127 0.0000; 0.7471 0.2498 0.0000; 0.7620 0.7639 0.4980", "Sc": "0.0090 0.0015 0.0000", "O": "0.0974 0.0920 0.5053; 0.2289 0.2854 0.6965; 0.4793 0.0292 0.6973; 0.0247 0.4679 0.3059; 0.0828 0.5824 0.0000; 0.2751 0.2200 0.3064; 0.1642 0.1574 0.0000; 0.3384 0.3602 0.0000; 0.5996 0.0992 0.0000; 0.0245 0.9526 0.7992; 0.2717 0.7139 0.8041; 0.1489 0.6539 0.4956; 0.3408 0.8468 0.4922; 0.5218 0.4732 0.8046; 0.2253 0.7518 0.2008; 0.4021 0.3977 0.5017; 0.5921 0.5973 0.4947; 0.7650 0.2311 0.8006; 0.4676 0.5180 0.1959; 0.6533 0.1495 0.5044; 0.8486 0.3389 0.5078; 0.7172 0.2778 0.1954; 0.9644 0.0318 0.1994; 0.7187 0.7739 0.6941; 0.9688 0.5264 0.6936; 0.5324 0.9819 0.3035; 0.7820 0.7265 0.3027; 0.6496 0.6546 0.0000; 0.8532 0.8334 0.0000; 0.8960 0.3975 0.0000; 0.9004 0.8995 0.4983", "Cl": "0.3929 0.8953 0.0000"}}, "notes_on_the_results": {"doubts": ["In r²SCAN+rVV10, PBEsol and the LDA the cell is polar, so its permittivity may be a frozen ferroelectric's, and far from that at room temperature."]}, "run_times": ["a search with the learned potential PET-MAD, 3 runs (48 atoms): 179 to 342 s each on 16 vCPUs (AMD EPYC).", "a search with the learned potential PET-MAD, 3 runs (48 atoms): 270 to 613 s each on 32 vCPUs (AMD EPYC).", "PBEsol relaxation in VASP, 18 runs (48 atoms): 200 to 1,314 s each on 32 vCPUs (AMD EPYC, Intel Xeon).", "PBEsol forces on displaced atoms in VASP, 21 runs (48 atoms): 1,031 to 2,940 s each on 32 vCPUs (AMD EPYC, Intel Xeon).", "r²SCAN+rVV10 relaxation in VASP, 4 runs (48 atoms): 679 to 1,949 s each on 32 vCPUs (AMD EPYC, Intel Xeon).", "PBEsol permittivity and Born charges by perturbation theory in VASP, 3 runs (48 atoms): 2,409 to 5,511 s each on 32 vCPUs (AMD EPYC, Intel Xeon).", "r²SCAN+rVV10 forces on displaced atoms in VASP, 12 runs (48 atoms): 942 to 2,349 s each on 32 vCPUs (AMD EPYC, Intel Xeon).", "r²SCAN+rVV10 relaxation under constant forces in VASP, 4 runs (48 atoms): 1,513 to 3,056 s each on 32 vCPUs (AMD EPYC).", "r²SCAN+rVV10 levels on a fine mesh in VASP (48 atoms): 1,638 s on 32 vCPUs (AMD EPYC).", "PBEsol relaxation under constant forces in VASP, 2 runs (48 atoms): 885 to 1,020 s each on 32 vCPUs (AMD EPYC).", "PBEsol levels on a fine mesh in VASP, 4 runs (48 atoms): 523 to 1,142 s each on 32 vCPUs (AMD EPYC, Intel Xeon).", "LDA relaxation in VASP, 3 runs (48 atoms): 343 to 1,012 s each on 32 vCPUs (AMD EPYC, Intel Xeon).", "LDA forces on displaced atoms in VASP, 6 runs (48 atoms): 221 to 1,873 s each on 32 vCPUs (AMD EPYC, Intel Xeon).", "LDA permittivity and Born charges by perturbation theory in VASP (48 atoms): 3,970 s on 32 vCPUs (Intel Xeon).", "LDA relaxation under constant forces in VASP, 2 runs (48 atoms): 1,032 to 1,206 s each on 32 vCPUs (AMD EPYC).", "LDA levels on a fine mesh in VASP (48 atoms): 875 s on 32 vCPUs (AMD EPYC).", "HSE06 single point in VASP, 3 runs (48 atoms): 1,277 to 1,832 s each on 32 vCPUs (AMD EPYC, Intel Xeon).", "dielectric-dependent hybrid single point in VASP (48 atoms): 1,601 s on 32 vCPUs (AMD EPYC)."]}